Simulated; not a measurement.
{"material": "amorphous Al₅₀Si₂₅Y₂₅ oxide", "family": "silicate glasses and oxynitrides", "design": {"base": "Al", "second": "Si", "second_percent": 25, "third": "Y", "third_percent": 25, "fourth": null, "fourth_percent": 0, "nitrogen": 0}, "nominal_atomic_percent": {"Al": 19.05, "O": 61.9, "Si": 9.52, "Y": 9.52}, "method": "One cell of this glass, which learned potentials quenched from the melt and DFT then relaxed. One cell's values scatter about the glass's. Springs kept the hot anions from pairing. So fast a quench leaves more disorder than a real glass has, and the composition may really crystallise or unmix. VASP then calculated the cells in r²SCAN+rVV10 at one k-point, without spin. A cell counts as relaxed if no force is over 0.15 eV/Å. A learned potential proposes how the ions follow a strain or a field, and directions in which it slides are pinned. That can leave one cell's modulus a fifth too high. The moduli are Voigt's averages, an upper bound. Neighbours are counted within 1.32 times the cation's usual distance to its three nearest anions, and their means are over the cations. The mean bond length averages each kind of bond's median. The formation energy is from the elements' crystals and molecules, whose runs had their own cutoff and k-meshes, with no correction. The electrons' responses are plain r²SCAN's. The spectrum is of independent electrons on a finer mesh, with the empty bands raised by HSE06's shift. Tauc's line is fitted where α is 30,000 to 200,000 per cm, and no gap is given where it ends well below the cells' lowest transitions. The index is at 633 nm, from ε∞ in a finite field, with that spectrum's dispersion.", "check_against_measurements": {"summary": "Against measurements on dense films and bulk glasses of oxides and oxynitrides, this method's mean error, and its root-mean-square error in a change, were: density 1% low and 5% (45 cases); Young's modulus 18% low and 21% (29 cases); index 1% high and 3% (34 cases); dielectric constant κ 3% low and 37% (76 cases); Tauc gap 13% low and 23% (31 cases, and 1 with no value). Over amorphous materials of all sorts, they were 1% high and 2% for 50 bond lengths, and 1% high and 13% for 53 coordination numbers. No formation energy or thermal conductivity was compared.", "properties": {"density": {"bar": "met", "least_change_taken_as_resolved": "12%"}, "Young's modulus": {"bar": "missed, with an error in a change of 21% (23% among films), against a bar of 11% and 64% for predicting no change", "least_change_taken_as_resolved": "26%"}, "refractive index": {"bar": "missed, with an error in a change of 4.1% among films, against a bar of 3.5% and 19% for predicting no change", "least_change_taken_as_resolved": "7%"}, "dielectric constant κ": {"bar": "missed, with an error in a change of 37% (45% among films), against a bar of 15% and 90% for predicting no change", "least_change_taken_as_resolved": "45%"}, "Tauc gap": {"bar": "missed, with an error in a change of 23%, against a bar of 9% and 39% for predicting no change", "least_change_taken_as_resolved": "26%"}, "mean bond length": {"bar": "missed, with an error in a change of 2.7% among films, against a bar of 2% and 22% for predicting no change", "least_change_taken_as_resolved": "4%"}, "mean coordination number": {"bar": "missed, with an error in a change of 13% (15% among films), against a bar of 10% and 69% for predicting no change", "least_change_taken_as_resolved": "17%"}}}, "atoms_in_the_cell": {"Al": 19, "O": 62, "Si": 10, "Y": 9}, "density_g_per_cm3": 3.567, "youngs_modulus_gpa": 120.71, "mean_coordination": 4.816, "mean_bond_length_angstrom": 1.929, "formation_energy_ev_per_atom": -3.324, "static_dielectric_constant": 9.5, "refractive_index": 1.714, "tauc_gap_ev": 6.299, "bulk_modulus_gpa": 105.859, "shear_modulus_gpa": 46.074, "electronic_dielectric_constant": 2.891, "hse06_gap_between_levels_at_gamma_ev": 5.882, "failures": [], "structure_from_the_learned_potential": {"cubic_cell_side_angstrom": 10.65, "positions_angstrom": {"Al": [[6.904, 9.607, 6.549], [1.892, 7.53, 4.039], [0.554, 5.339, 3.112], [10.647, 8.849, 9.808], [10.48, 8.99, 3.033], [2.544, 6.41, 0.701], [8.567, 0.739, 9.838], [9.635, 10.271, 5.929], [6.736, 5.725, 3.861], [2.101, 3.55, 0.636], [8.818, 2.544, 6.944], [8.558, 3.865, 2.331], [3.755, 8.48, 5.915], [5.693, 2.924, 10.134], [4.904, 4.496, 1.755], [4.595, 7.553, 2.717], [5.5, 10.037, 4.067], [9.864, 6.677, 1.083], [9.378, 7.336, 4.836]], "O": [[3.611, 7.686, 1.285], [3.964, 3.13, 9.574], [9.527, 8.293, 1.74], [4.111, 3.901, 3.303], [9.645, 9.134, 4.584], [6.772, 1.049, 10.206], [5.813, 9.182, 10.101], [8.56, 9.127, 6.875], [4.132, 10.596, 1.228], [1.616, 8.967, 3.025], [10.548, 4.511, 4.614], [10.088, 7.179, 10.028], [5.932, 4.678, 0.083], [5.668, 8.392, 6.1], [4.046, 6.806, 6.919], [0.738, 10.443, 6.345], [8.184, 3.782, 0.593], [1.509, 3.535, 2.357], [3.348, 4.816, 0.906], [3.995, 10.066, 5.022], [7.93, 6.906, 4.067], [6.89, 10.449, 5.034], [2.336, 1.786, 8.029], [10.004, 3.847, 7.186], [5.803, 5.791, 5.354], [2.238, 1.794, 0.143], [0.108, 7.102, 3.776], [9.827, 6.369, 6.32], [5.799, 8.807, 2.836], [6.356, 10.534, 7.881], [6.763, 6.774, 7.773], [9.002, 1.26, 5.772], [7.978, 0.043, 1.894], [0.986, 6.295, 1.425], [2.43, 2.918, 4.947], [4.598, 4.241, 7.101], [2.153, 5.768, 3.756], [7.845, 6.519, 0.714], [9.06, 9.707, 9.846], [4.254, 0.518, 9.351], [8.349, 5.145, 9.19], [9.689, 5.153, 2.138], [10.539, 0.14, 2.49], [1.506, 9.474, 10.466], [1.613, 5.125, 6.69], [5.122, 2.601, 1.219], [7.305, 3.285, 6.291], [2.972, 9.397, 7.491], [0.401, 8.523, 8.082], [5.488, 6.018, 2.571], [1.246, 4.178, 9.908], [8.947, 2.251, 2.892], [9.618, 1.546, 0.412], [2.791, 6.776, 9.635], [6.331, 2.889, 8.534], [5.587, 0.976, 3.22], [5.166, 1.96, 6.094], [7.138, 4.091, 3.33], [3.755, 7.547, 4.276], [1.856, 8.096, 5.768], [9.003, 1.815, 8.528], [3.12, 1.59, 2.77]], "Si": [[0.073, 4.926, 6.147], [5.683, 6.809, 6.634], [4.584, 1.254, 2.009], [1.416, 9.106, 6.988], [5.845, 10.634, 9.373], [5.797, 3.129, 7.043], [7.513, 5.15, 10.577], [2.709, 3.059, 3.385], [3.125, 1.746, 9.392], [9.267, 0.976, 1.925]], "Y": [[7.199, 1.924, 4.484], [8.867, 7.197, 8.158], [3.097, 1.142, 6.109], [3.554, 8.788, 9.872], [9.859, 3.543, 9.588], [7.402, 8.763, 1.224], [1.931, 10.599, 1.616], [2.916, 4.967, 8.466], [3.559, 5.152, 5.242]]}}, "structure_relaxed_by_dft": {"cubic_cell_side_angstrom": 10.637, "positions_angstrom": {"Al": [[6.903, 9.594, 6.543], [1.891, 7.517, 4.042], [0.546, 5.338, 3.098], [10.631, 8.84, 9.805], [10.475, 8.977, 3.027], [2.535, 6.404, 0.708], [8.556, 0.73, 9.816], [9.633, 10.265, 5.919], [6.726, 5.717, 3.864], [2.102, 3.544, 0.627], [8.815, 2.545, 6.929], [8.538, 3.86, 2.325], [3.755, 8.466, 5.92], [5.682, 2.93, 10.121], [4.898, 4.496, 1.755], [4.589, 7.543, 2.724], [5.498, 10.029, 4.061], [9.852, 6.666, 1.073], [9.369, 7.342, 4.844]], "O": [[3.599, 7.681, 1.298], [3.951, 3.133, 9.563], [9.525, 8.289, 1.727], [4.103, 3.898, 3.297], [9.64, 9.133, 4.575], [6.769, 1.052, 10.202], [5.807, 9.17, 10.089], [8.56, 9.107, 6.855], [4.134, 10.583, 1.214], [1.624, 8.962, 3.036], [10.531, 4.505, 4.601], [10.093, 7.162, 10.011], [5.915, 4.686, 0.075], [5.664, 8.379, 6.118], [4.037, 6.796, 6.926], [0.748, 10.431, 6.328], [8.152, 3.769, 0.591], [1.495, 3.533, 2.343], [3.341, 4.814, 0.907], [3.993, 10.048, 5.014], [7.924, 6.894, 4.081], [6.889, 10.431, 5.027], [2.319, 1.775, 8.009], [10.0, 3.843, 7.178], [5.796, 5.784, 5.354], [2.232, 1.79, 0.138], [0.106, 7.098, 3.774], [9.827, 6.37, 6.318], [5.79, 8.798, 2.838], [6.366, 10.526, 7.875], [6.752, 6.748, 7.793], [9.007, 1.267, 5.755], [7.965, 0.044, 1.9], [0.979, 6.289, 1.431], [2.414, 2.92, 4.942], [4.594, 4.236, 7.094], [2.149, 5.758, 3.746], [7.839, 6.519, 0.698], [9.035, 9.681, 9.838], [4.251, 0.524, 9.332], [8.354, 5.13, 9.176], [9.664, 5.151, 2.128], [10.53, 0.137, 2.488], [1.501, 9.464, 10.458], [1.617, 5.124, 6.672], [5.118, 2.606, 1.214], [7.3, 3.283, 6.28], [2.979, 9.384, 7.485], [0.399, 8.526, 8.08], [5.486, 6.013, 2.568], [1.243, 4.176, 9.89], [8.944, 2.254, 2.884], [9.608, 1.536, 0.403], [2.782, 6.774, 9.633], [6.318, 2.879, 8.525], [5.58, 0.977, 3.22], [5.155, 1.954, 6.077], [7.12, 4.082, 3.326], [3.755, 7.526, 4.285], [1.857, 8.079, 5.769], [8.992, 1.805, 8.507], [3.115, 1.593, 2.761]], "Si": [[0.075, 4.922, 6.138], [5.676, 6.791, 6.644], [4.584, 1.255, 2.003], [1.42, 9.094, 6.984], [5.839, 10.627, 9.364], [5.792, 3.12, 7.031], [7.499, 5.145, 10.554], [2.694, 3.061, 3.378], [3.115, 1.746, 9.372], [9.259, 0.975, 1.92]], "Y": [[7.196, 1.922, 4.47], [8.856, 7.181, 8.163], [3.074, 1.135, 6.088], [3.551, 8.779, 9.865], [9.854, 3.525, 9.58], [7.389, 8.756, 1.215], [1.932, 10.581, 1.619], [2.914, 4.979, 8.456], [3.553, 5.142, 5.241]]}}, "run_times": ["melt and quench on the learned potential PET-MAD-S 1.6 (with VASP's single points, to correct its pressure), 6 runs (97 to 102 atoms): 3,814 to 6,937 s each on 4 vCPUs (AMD EPYC, Intel Xeon).", "r²SCAN+rVV10 relaxation in VASP, 6 runs (97 to 102 atoms): 255 to 1,195 s each on 16 vCPUs (AMD EPYC, Intel Xeon).", "r²SCAN response to a field in VASP, 4 runs (97 to 102 atoms): 696 to 1,795 s each on 16 vCPUs (AMD EPYC, Intel Xeon).", "r²SCAN+rVV10 force constants in VASP, 4 runs (97 to 102 atoms): 397 to 767 s each on 16 vCPUs (AMD EPYC, Intel Xeon).", "r²SCAN+rVV10 elastic constants in VASP, 6 runs (97 to 102 atoms): 747 to 1,154 s each on 16 vCPUs (AMD EPYC, Intel Xeon).", "HSE06 levels in VASP, 4 runs (97 to 102 atoms): 125 to 187 s each on 16 vCPUs (AMD EPYC, Intel Xeon).", "r²SCAN optical spectrum in VASP, 4 runs (97 to 102 atoms): 417 to 775 s each on 16 vCPUs (AMD EPYC, Intel Xeon)."]}